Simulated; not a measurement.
{"formula": "SrCa3Ge2", "space_group": "Pmc2_1", "property": "effective masses", "method": {"name": "r²SCAN without spin–orbit coupling or phonons, as the bare bands' conductivity masses, averaged over each edge's carriers at 300 K", "program": "The DFT code and BoltzTraP2 26.3.1", "known_error": "In our tests against HSE06 with spin–orbit coupling, r²SCAN's mean masses were 8% off for the electrons of 12 semiconductors and 13% off for the holes of nine, which were mostly too light."}, "notes": ["A carrier's mass is the harmonic mean over directions.", "The distance to the next band is the least at one k-point, among the states within 0.1 eV of the edge."], "values": {"electron_mass_mₑ": 0.29, "electron_masses_by_direction_mₑ": {"along a": 0.13, "along b": 0.64, "along c": 0.7}, "electron_density_of_states_mass_mₑ": 0.38, "effective_density_of_conduction_states_at_300_K_per_cm3": 5.8e+18, "conduction_bottom_at": "Γ", "distance_to_the_next_conduction_band_eV": 0.65, "hole_mass_mₑ": 0.62, "hole_masses_by_direction_mₑ": {"along c": 0.25, "along a": 2.0, "along b": 3.5}, "hole_density_of_states_mass_mₑ": 1.3, "effective_density_of_valence_states_at_300_K_per_cm3": 3.6e+19, "valence_top_at": "Γ", "distance_to_the_next_valence_band_eV": 0.04}, "structure": {"cell": {"a": 4.894, "b": 9.051, "c": 7.909}, "sites": [["Sr", "2a", 0, 0.071, 0], ["Ca", "2a", 0, 0.33, 0.3693], ["Ca", "2b", 0.5, 0.1798, 0.6684], ["Ca", "2b", 0.5, 0.4262, 0.0429], ["Ge", "2a", 0, 0.3563, 0.7557], ["Ge", "2b", 0.5, 0.1489, 0.2795]], "relaxed_in": "r²SCAN", "starting_structure": "a calculated one from the Alexandria database"}, "ground_state": {"method": "r²SCAN", "program": "dft", "energy_above_hull_meV_per_atom": 6, "magnetic_order": "none"}, "notes_on_the_results": {"notes": ["The remaining notes are on the crystal's structure and ground state.", "At its size, the gap in r²SCAN is typically 20 to 40% too narrow, by our tests, and can be under half the real one."]}, "run_times": {"this_property": ["r²SCAN single point with band energies, 6 runs (12 atoms, 72 k-points): from 17 s (bands at 40 k-points) to 35 s (bands at 320 k-points) on 16 vCPUs (AMD EPYC), summing to 2.5 min.", "r²SCAN single point with band energies (12 atoms, 72 k-points, bands at 1 k-point): 18 s on 4 vCPUs (AMD EPYC).", "BoltzTraP2, band interpolation and Boltzmann transport (12 atoms, 9 bands, 690 irreducible k-points): 19 s on 4 vCPUs (AMD EPYC).", "Together these used 43 vCPU-minutes."]}}